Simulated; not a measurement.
{"formula": "Ni3RhGe4", "space_group": "Pm", "property": "Bader charges", "method": {"name": "r²SCAN, with Bader's analysis of the density", "program": "our DFT code", "known_error": "In our tests on over 100 crystals, our DFT code's and VASP's mean charges of an element differed by 0.01 e in the median, and by about 0.3 e at most, in perchlorates, where our DFT code's match a calculation with all the electrons."}, "notes": ["Sites are numbered by element in the order of the structure's list, and are given only where an element's atoms differ by 0.05 e or more.", "A Bader charge is not an oxidation state: in a salt it's usually smaller, and in an alloy it also counts how the atoms share the space.", "Our own script averages the atoms' charges, and gives any maximum of the density on a bond between two like atoms of a non-metal or metalloid to those atoms.", "Electrons between the atoms, as in an electride, count as an atom's unless the density has a maximum there."], "values": {"mean_charges_e": {"Ni": -0.13, "Rh": -0.51, "Ge": 0.23}, "charges_of_unlike_sites_e": {"Ni1": -0.14, "Ni2": -0.16, "Ni3": -0.1, "Ge1": 0.23, "Ge2": 0.26, "Ge3": 0.2, "Ge4": 0.22}, "mean_basin_volumes_Å3": {"Ni": 12.0, "Rh": 16.3, "Ge": 14.5}}, "structure": {"cell": {"a": 5.405, "b": 3.414, "c": 5.981, "beta": 90}, "sites": [["Ni", "1a", 0, 0, 0], ["Ni", "1a", 0.4945, 0, 0.8931], ["Ni", "1b", 0.5049, 0.5, 0.5072], ["Rh", "1b", 0.0038, 0.5, 0.3881], ["Ge", "1a", 0.3174, 0, 0.275], ["Ge", "1a", 0.8054, 0, 0.6251], ["Ge", "1b", 0.1924, 0.5, 0.7808], ["Ge", "1b", 0.69, 0.5, 0.1074]], "relaxed_in": "r²SCAN", "starting_structure": "a calculated one from the Open Quantum Materials Database"}, "ground_state": {"method": "r²SCAN", "program": "our DFT code", "energy_above_hull_meV_per_atom": 0, "magnetic_order": "none"}, "run_times": {"this_property": ["Our DFT code, r²SCAN single point with Bader charges (8 atoms, 770 k-points): 28 s on 16 vCPUs (AMD EPYC)."]}}